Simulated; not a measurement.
{"formula": "Ca8NiN2", "space_group": "C2/m", "property": "relaxed structure and formation energy", "method": {"name": "r²SCAN", "program": "dft", "known_error": "On alloys and other crystals with few anions or none in our tests, it missed measured formation enthalpies by 0.05 eV per atom and volumes by 1.5% on average. Its competing phases and elements may have used any of our builds. Put on one zero, their energies agreed within 0.13 meV per atom in nine of ten, but about one magnetic run in fifty ended in another state."}, "notes": ["A learned potential took the relaxation's first steps, and DFT finished it. No distortion of lower symmetry was looked for, except any that an order of spins or orbitals brings, so the crystal may be unstable against one.", "The hull is built from a list of measured and predicted phases of these elements, in the same method. Most of those were relaxed by a learned potential and then loosely by DFT, which in a few left the potential's cell as it was.", "In our tests the cohesive energies of 22 transition metals missed by 0.4 eV per atom on average, and a compound carries its elements' errors in proportion.", "The states at the Fermi level are averaged over about 0.1 eV.", "A label such as Ca1 counts that element's sites, in the structure's order.", "The formation energy is relative to fcc Ca, ferromagnetic fcc Ni and N₂ molecules.", "Our list of phases has no other structure of this formula, so none was compared."], "caution": "Some of these results are doubtful; see the notes after them.", "structure": {"cell": {"a": 13.018, "b": 7.391, "c": 6.488, "beta": 106.14}, "sites": [["Ca", "4i", 0.1344, 0, 0.7326], ["Ca", "4i", 0.3648, 0, 0.2714], ["Ca", "8j", 0.1414, 0.2431, 0.2821], ["Ni", "2a", 0, 0, 0], ["N", "4i", 0.2535, 0, 0.5014]], "relaxed_in": "r²SCAN", "before_relaxation": {"source": "a calculated one from the Alexandria database", "space_group": "C2/m", "cell": {"a": 13.018, "b": 7.42, "c": 6.515, "beta": 106.11}, "sites": [["Ca", "4i", 0.1346, 0, 0.7325], ["Ca", "4i", 0.3653, 0, 0.2703], ["Ca", "8j", 0.1407, 0.2435, 0.282], ["Ni", "2a", 0, 0, 0], ["N", "4i", 0.2535, 0, 0.5002]]}}, "values": {"formation_energy_eV_per_atom": -0.393, "energy_above_hull_meV_per_atom": 119, "cohesive_energy_eV_per_atom": 3.2, "band_gap_eV": 0.0, "states_at_fermi_level_per_eV_per_atom": 0.5, "unenhanced_sommerfeld_coefficient_mJ_per_K2_per_mol_of_atoms": 1.18, "density_g_per_cm3": 2.26, "volume_Å3_per_atom": 27.26, "magnetic_order": "ferromagnetic", "kind_of_order_is_decided_in_this_method": false, "net_moment_μB_per_formula_unit": 0.54, "dimensions_of_bonding": 3, "is_polar": false, "nearest_neighbours_Å": {"Ca–N": 2.35, "Ca–Ni": 2.79}, "neighbours": {"Ca1": "1 N at 2.44 Å and 1 Ni at 2.79 Å (N–Ca–Ni 179°)", "Ca2": "1 N at 2.35 Å", "Ca3": "2 N at 2.50 and 2.53 Å (95° apart) and 1 Ni at 2.85 Å", "Ni": "6 Ca (2 at 2.79 and 4 at 2.85 Å) [octahedron, angles 78 to 102°]", "N": "6 Ca at 2.35 to 2.53 Å [NCa₆ octahedron, angles 85 to 97°]"}, "shortest_distances_of_other_pairs_Å": {"Ca–Ca": 3.4}, "lowest_mixture_of_other_formulas": [{"formula": "Ca2N", "space_group": "R-3m", "share_of_atoms": 0.545, "formation_energy_eV_per_atom": -0.897, "structure_is_from": "the Materials Project"}, {"formula": "Ca3Ni2", "space_group": "C2/m", "share_of_atoms": 0.227, "formation_energy_eV_per_atom": -0.102, "structure_is_from": "our own calculations"}, {"formula": "Ca", "share_of_atoms": 0.227}], "energy_above_that_mixture_meV_per_atom": 119}, "notes_on_the_results": {"notes": ["The magnetic order is undecided, since no order with opposed spins was tried. DFT often gives a metal weak moments that the real one lacks, so this one's may not be real."]}, "run_times": {"relaxation_and_ground_state": ["The learned potential PET-OMat, first guess at the structure, which DFT may not use (11 atoms): 6 s on 4 vCPUs (AMD EPYC).", "r²SCAN single point, 2 runs (11 atoms): 12 s (120 k-points, light settings) and 63 s (48 k-points, spin-polarised) on 4 vCPUs (Intel Xeon).", "r²SCAN single point, 4 runs (11 atoms): from 15 s (120 k-points, spin-polarised, light settings) to 52 s (320 k-points, spin-polarised) on 16 vCPUs (Intel Xeon), summing to 1.8 min.", "r²SCAN relaxation, 2 runs (11 atoms, 135 k-points): 20 s (3 steps) and 59 s (spin-polarised, 5 steps) on 16 vCPUs (Intel Xeon).", "r²SCAN single point with band energies (11 atoms, 320 k-points, bands at 218 k-points, spin-polarised): 1.8 min on 16 vCPUs (Intel Xeon).", "Together these used 83 vCPU-minutes."]}}